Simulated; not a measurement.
{"material": "amorphous Ga₀.₆Ti₀.₄O₁.₇ on GaN", "family": "amorphous insulators on GaN and silicon carbide", "design": {"channel": "GaN", "host": "Ga", "guest": "Ti", "share": 0.4, "nitrogen": 0}, "what": "one periodic stack of amorphous Ga₀.₆Ti₀.₄O₁.₇ and GaN(0001), with two interfaces", "formula": "Ga146Ti17H18N120O82", "method": "Quenched from the melt with the learned potential PET-MAD, and partly relaxed in r²SCAN with the channel's inner planes held. The barriers use this stack's line-up, HSE06 edges for the channel, and dielectric-dependent PBE0 edges for the vibrating glass. The channel is two mirrored halves, whose backs are capped with hydrogen and face each other across a gap.", "check_against_measurements": {"summary": "Barriers for holes were compared with 18 photoemission values from three groups, mostly of simple oxides on GaN. A change of insulator within one group's values was 0.63 eV off, against 1.03 eV for predicting no change, but among the metal oxides alone it was hardly better than predicting no change. Barriers for electrons failed the same check (1.6 eV off, no better than no change), and oxynitrides, the interface's own dipole and the other properties are unchecked.", "properties": {"barrier for holes": {"bar": "missed, with an error in a change of 0.63 eV, where 0.5 was allowed and predicting no change gives 1.03", "least_change_taken_as_resolved": "0.65 eV"}}, "failed": {"barrier for electrons": "an error in a change of 1.63 eV, against a bar of 0.50 and 1.60 for predicting no change"}}, "known_limit": "Against 12 measured cases on GaN and SiC, ten of this method's conduction edges were within about 0.8 eV, as often high as low. MgO's was about 3 eV too low, and that of an oxide of Al and Ti 1.5 eV too high. So a change in the barrier for electrons between insulators was no better than predicting none.", "caveats": ["By our own rule, a cell is partly crystallised if its cations' strongest Bragg peak is over half a perfect crystal's. Glassy ones have 0.15 to 0.4 of it, and some lie between.", "The hybrid's gaps of these glasses can miss those of real films by about 2 eV either way. Silica's is 9.9 eV against a measured 8.9 (Afanas'ev and Stesmans, 2000), and MgO's barriers on GaN are 2.3 eV for holes and 0.1 for electrons, against a measured 1.2 and 2.8 (Supardan and colleagues, 2019)."], "against_photoemission": "This very pair wasn't compared. In the check's Ga₂O₃ on GaN, the insulator's conduction edge over the channel's valence edge is 0.38 eV below one group's measured value, and the barrier for holes is within 0.1 eV of one group's measured value. This design may miss by another amount.", "quench_ps": 14.1, "partly_crystallised": false, "strongest_bragg_peak_of_the_cations": 0.336, "barriers_ev": {"electrons": 0.958, "holes": 1.452}, "r2scan_gap_at_one_k_point_ev": 2.214, "largest_force_left_ev_angstrom": 0.065, "structure_from_learned_potential": {"lattice_angstrom": [[9.567, 5.524, 0.0], [-9.567, 5.524, 0.0], [0.0, 0.0, 45.766]], "sites_fractional": [["Ga", 0.004, 0.4987, 0.6131], ["Ga", 0.1668, 0.8282, 0.6137], ["Ga", 0.0078, 0.0028, 0.6138], ["Ga", 0.1729, 0.3364, 0.611], ["Ga", 0.3358, 0.6665, 0.6125], ["Ga", 0.3379, 0.1704, 0.6123], ["Ga", 0.5045, 0.5016, 0.61], ["Ga", 0.6672, 0.8337, 0.6118], ["Ga", 0.5003, 0.9971, 0.6149], ["Ga", 0.676, 0.3379, 0.6143], ["Ga", 0.8386, 0.6727, 0.6133], ["Ga", 0.8428, 0.1665, 0.6137], ["N", 0.1688, 0.665, 0.5986], ["N", 0.3343, 0.9989, 0.6005], ["N", 0.1715, 0.1691, 0.5982], ["N", 0.3384, 0.503, 0.5975], ["N", 0.5005, 0.8345, 0.5985], ["N", 0.5085, 0.3343, 0.5985], ["N", 0.672, 0.6692, 0.598], ["N", 0.838, 0.9979, 0.5993], ["N", 0.6711, 0.1661, 0.6016], ["N", 0.8393, 0.5046, 0.5998], ["N", 0.0051, 0.8348, 0.5988], ["N", 0.0043, 0.3346, 0.598], ["Ga", 0.1667, 0.6664, 0.5564], ["Ga", 0.3333, 0.9993, 0.5571], ["Ga", 0.167, 0.1666, 0.5561], ["Ga", 0.3336, 0.5006, 0.5556], ["Ga", 0.4997, 0.8335, 0.5563], ["Ga", 0.5013, 0.3331, 0.5561], ["Ga", 0.6679, 0.6674, 0.5559], ["Ga", 0.8345, 0.9998, 0.5567], ["Ga", 0.6672, 0.1663, 0.5575], ["Ga", 0.834, 0.5009, 0.5568], ["Ga", 0.0007, 0.8336, 0.5566], ["Ga", 0.0004, 0.3337, 0.556], ["N", 0.0, 0.5, 0.5423], ["N", 0.1667, 0.8333, 0.5423], ["N", 0.0, 0.0, 0.5423], ["N", 0.1667, 0.3333, 0.5423], ["N", 0.3333, 0.6667, 0.5423], ["N", 0.3333, 0.1667, 0.5423], ["N", 0.5, 0.5, 0.5423], ["N", 0.6667, 0.8333, 0.5423], ["N", 0.5, 0.0, 0.5423], ["N", 0.6667, 0.3333, 0.5423], ["N", 0.8333, 0.6667, 0.5423], ["N", 0.8333, 0.1667, 0.5423], ["Ga", 0.0, 0.5, 0.4996], ["Ga", 0.1667, 0.8333, 0.4996], ["Ga", 0.0, 0.0, 0.4996], ["Ga", 0.1667, 0.3333, 0.4996], ["Ga", 0.3333, 0.6667, 0.4996], ["Ga", 0.3333, 0.1667, 0.4996], ["Ga", 0.5, 0.5, 0.4996], ["Ga", 0.6667, 0.8333, 0.4996], ["Ga", 0.5, 0.0, 0.4996], ["Ga", 0.6667, 0.3333, 0.4996], ["Ga", 0.8333, 0.6667, 0.4996], ["Ga", 0.8333, 0.1667, 0.4996], ["N", 0.1667, 0.6667, 0.4856], ["N", 0.3333, 1.0, 0.4856], ["N", 0.1667, 0.1667, 0.4856], ["N", 0.3333, 0.5, 0.4856], ["N", 0.5, 0.8333, 0.4856], ["N", 0.5, 0.3333, 0.4856], ["N", 0.6667, 0.6667, 0.4856], ["N", 0.8333, 1.0, 0.4856], ["N", 0.6667, 0.1667, 0.4856], ["N", 0.8333, 0.5, 0.4856], ["N", 0.0, 0.8333, 0.4856], ["N", 1.0, 0.3333, 0.4856], ["Ga", 0.1667, 0.6667, 0.4428], ["Ga", 0.3333, 1.0, 0.4428], ["Ga", 0.1667, 0.1667, 0.4428], ["Ga", 0.3333, 0.5, 0.4428], ["Ga", 0.5, 0.8333, 0.4428], ["Ga", 0.5, 0.3333, 0.4428], ["Ga", 0.6667, 0.6667, 0.4428], ["Ga", 0.8333, 1.0, 0.4428], ["Ga", 0.6667, 0.1667, 0.4428], ["Ga", 0.8333, 0.5, 0.4428], ["Ga", 0.0, 0.8333, 0.4428], ["Ga", 1.0, 0.3333, 0.4428], ["N", 0.0, 0.5, 0.4288], ["N", 0.1667, 0.8333, 0.4288], ["N", 0.0, 0.0, 0.4288], ["N", 0.1667, 0.3333, 0.4288], ["N", 0.3333, 0.6667, 0.4288], ["N", 0.3333, 0.1667, 0.4288], ["N", 0.5, 0.5, 0.4288], ["N", 0.6667, 0.8333, 0.4288], ["N", 0.5, 0.0, 0.4288], ["N", 0.6667, 0.3333, 0.4288], ["N", 0.8333, 0.6667, 0.4288], ["N", 0.8333, 0.1667, 0.4288], ["Ga", 0.0, 0.5, 0.3861], ["Ga", 0.1667, 0.8333, 0.3861], ["Ga", 0.0, 0.0, 0.3861], ["Ga", 0.1667, 0.3333, 0.3861], ["Ga", 0.3333, 0.6667, 0.3861], ["Ga", 0.3333, 0.1667, 0.3861], ["Ga", 0.5, 0.5, 0.3861], ["Ga", 0.6667, 0.8333, 0.3861], ["Ga", 0.5, 0.0, 0.3861], ["Ga", 0.6667, 0.3333, 0.3861], ["Ga", 0.8333, 0.6667, 0.3861], ["Ga", 0.8333, 0.1667, 0.3861], ["N", 0.1667, 0.6667, 0.3721], ["N", 0.3333, 1.0, 0.3721], ["N", 0.1667, 0.1667, 0.3721], ["N", 0.3333, 0.5, 0.3721], ["N", 0.5, 0.8333, 0.3721], ["N", 0.5, 0.3333, 0.3721], ["N", 0.6667, 0.6667, 0.3721], ["N", 0.8333, 1.0, 0.3721], ["N", 0.6667, 0.1667, 0.3721], ["N", 0.8333, 0.5, 0.3721], ["N", 0.0, 0.8333, 0.3721], ["N", 1.0, 0.3333, 0.3721], ["H", 0.3333, 1.0, 0.3498], ["H", 0.1667, 0.1667, 0.3498], ["H", 0.3333, 0.5, 0.3498], ["H", 0.5, 0.8333, 0.3498], ["H", 0.6667, 0.6667, 0.3498], ["H", 0.6667, 0.1667, 0.3498], ["H", 0.8333, 0.5, 0.3498], ["H", 0.0, 0.8333, 0.3498], ["H", 1.0, 0.3333, 0.3498], ["Ga", 0.9907, 0.4943, 0.0014], ["Ga", 0.161, 0.8301, 0.9992], ["Ga", 0.9951, 0.9912, 0.9995], ["Ga", 0.1606, 0.3298, 0.0007], ["Ga", 0.3252, 0.6594, 0.0016], ["Ga", 0.3311, 0.1606, 0.0016], ["Ga", 0.4931, 0.4912, 0.0002], ["Ga", 0.6584, 0.825, 0.9991], ["Ga", 0.4946, 0.9912, 1.0], ["Ga", 0.6617, 0.3289, 0.9997], ["Ga", 0.8238, 0.6606, 0.9989], ["Ga", 0.8269, 0.1595, 0.9988], ["N", 0.1591, 0.6628, 0.014], ["N", 0.3288, 0.993, 0.0145], ["N", 0.1623, 0.1618, 0.0132], ["N", 0.3283, 0.4935, 0.0143], ["N", 0.4942, 0.8258, 0.0145], ["N", 0.4964, 0.3284, 0.0149], ["N", 0.6595, 0.6597, 0.0138], ["N", 0.8275, 0.9911, 0.0134], ["N", 0.6608, 0.1614, 0.0129], ["N", 0.8261, 0.4962, 0.014], ["N", 0.9923, 0.8251, 0.0134], ["N", 0.9931, 0.3286, 0.0145], ["Ga", 0.1657, 0.6668, 0.0567], ["Ga", 0.333, 0.9988, 0.0568], ["Ga", 0.166, 0.166, 0.0564], ["Ga", 0.3331, 0.4992, 0.0569], ["Ga", 0.5, 0.8327, 0.0568], ["Ga", 0.5002, 0.3332, 0.057], ["Ga", 0.6661, 0.6662, 0.0563], ["Ga", 0.8325, 0.9986, 0.0561], ["Ga", 0.6662, 0.1661, 0.0561], ["Ga", 0.8322, 0.4999, 0.0566], ["Ga", 0.999, 0.8321, 0.0563], ["Ga", 0.9989, 0.3325, 0.0568], ["N", 0.0, 0.5, 0.0707], ["N", 0.1667, 0.8333, 0.0707], ["N", 0.0, 0.0, 0.0707], ["N", 0.1667, 0.3333, 0.0707], ["N", 0.3333, 0.6667, 0.0707], ["N", 0.3333, 0.1667, 0.0707], ["N", 0.5, 0.5, 0.0707], ["N", 0.6667, 0.8333, 0.0707], ["N", 0.5, 0.0, 0.0707], ["N", 0.6667, 0.3333, 0.0707], ["N", 0.8333, 0.6667, 0.0707], ["N", 0.8333, 0.1667, 0.0707], ["Ga", 0.0, 0.5, 0.1135], ["Ga", 0.1667, 0.8333, 0.1135], ["Ga", 0.0, 0.0, 0.1135], ["Ga", 0.1667, 0.3333, 0.1135], ["Ga", 0.3333, 0.6667, 0.1135], ["Ga", 0.3333, 0.1667, 0.1135], ["Ga", 0.5, 0.5, 0.1135], ["Ga", 0.6667, 0.8333, 0.1135], ["Ga", 0.5, 0.0, 0.1135], ["Ga", 0.6667, 0.3333, 0.1135], ["Ga", 0.8333, 0.6667, 0.1135], ["Ga", 0.8333, 0.1667, 0.1135], ["N", 0.1667, 0.6667, 0.1275], ["N", 0.3333, 1.0, 0.1275], ["N", 0.1667, 0.1667, 0.1275], ["N", 0.3333, 0.5, 0.1275], ["N", 0.5, 0.8333, 0.1275], ["N", 0.5, 0.3333, 0.1275], ["N", 0.6667, 0.6667, 0.1275], ["N", 0.8333, 1.0, 0.1275], ["N", 0.6667, 0.1667, 0.1275], ["N", 0.8333, 0.5, 0.1275], ["N", 0.0, 0.8333, 0.1275], ["N", 1.0, 0.3333, 0.1275], ["Ga", 0.1667, 0.6667, 0.1702], ["Ga", 0.3333, 1.0, 0.1702], ["Ga", 0.1667, 0.1667, 0.1702], ["Ga", 0.3333, 0.5, 0.1702], ["Ga", 0.5, 0.8333, 0.1702], ["Ga", 0.5, 0.3333, 0.1702], ["Ga", 0.6667, 0.6667, 0.1702], ["Ga", 0.8333, 1.0, 0.1702], ["Ga", 0.6667, 0.1667, 0.1702], ["Ga", 0.8333, 0.5, 0.1702], ["Ga", 0.0, 0.8333, 0.1702], ["Ga", 1.0, 0.3333, 0.1702], ["N", 0.0, 0.5, 0.1842], ["N", 0.1667, 0.8333, 0.1842], ["N", 0.0, 0.0, 0.1842], ["N", 0.1667, 0.3333, 0.1842], ["N", 0.3333, 0.6667, 0.1842], ["N", 0.3333, 0.1667, 0.1842], ["N", 0.5, 0.5, 0.1842], ["N", 0.6667, 0.8333, 0.1842], ["N", 0.5, 0.0, 0.1842], ["N", 0.6667, 0.3333, 0.1842], ["N", 0.8333, 0.6667, 0.1842], ["N", 0.8333, 0.1667, 0.1842], ["Ga", 0.0, 0.5, 0.227], ["Ga", 0.1667, 0.8333, 0.227], ["Ga", 0.0, 0.0, 0.227], ["Ga", 0.1667, 0.3333, 0.227], ["Ga", 0.3333, 0.6667, 0.227], ["Ga", 0.3333, 0.1667, 0.227], ["Ga", 0.5, 0.5, 0.227], ["Ga", 0.6667, 0.8333, 0.227], ["Ga", 0.5, 0.0, 0.227], ["Ga", 0.6667, 0.3333, 0.227], ["Ga", 0.8333, 0.6667, 0.227], ["Ga", 0.8333, 0.1667, 0.227], ["N", 0.1667, 0.6667, 0.241], ["N", 0.3333, 1.0, 0.241], ["N", 0.1667, 0.1667, 0.241], ["N", 0.3333, 0.5, 0.241], ["N", 0.5, 0.8333, 0.241], ["N", 0.5, 0.3333, 0.241], ["N", 0.6667, 0.6667, 0.241], ["N", 0.8333, 1.0, 0.241], ["N", 0.6667, 0.1667, 0.241], ["N", 0.8333, 0.5, 0.241], ["N", 0.0, 0.8333, 0.241], ["N", 1.0, 0.3333, 0.241], ["H", 0.3333, 1.0, 0.2633], ["H", 0.1667, 0.1667, 0.2633], ["H", 0.3333, 0.5, 0.2633], ["H", 0.5, 0.8333, 0.2633], ["H", 0.6667, 0.6667, 0.2633], ["H", 0.6667, 0.1667, 0.2633], ["H", 0.8333, 0.5, 0.2633], ["H", 0.0, 0.8333, 0.2633], ["H", 1.0, 0.3333, 0.2633], ["O", 0.5399, 0.9057, 0.8516], ["O", 0.8009, 0.6507, 0.9578], ["O", 0.6247, 0.7169, 0.8051], ["O", 0.9784, 0.4974, 0.8542], ["Ti", 0.1571, 0.4891, 0.8494], ["O", 0.1506, 0.4915, 0.8108], ["Ti", 0.675, 0.6808, 0.6744], ["Ga", 0.5153, 0.4637, 0.7281], ["O", 0.1515, 0.7753, 0.8649], ["O", 0.9452, 0.5259, 0.759], ["O", 0.2167, 0.9903, 0.911], ["O", 0.8995, 0.171, 0.6511], ["O", 0.6667, 0.3556, 0.9588], ["O", 0.6417, 0.5192, 0.6959], ["Ti", 0.8166, 0.8098, 0.7362], ["O", 0.2963, 0.6355, 0.9614], ["Ga", 0.0338, 0.8522, 0.673], ["Ti", 0.0336, 0.2779, 0.6768], ["O", 0.6941, 0.3679, 0.6552], ["O", 0.6867, 0.0183, 0.7975], ["O", 0.7902, 0.5954, 0.8484], ["O", 0.0597, 0.6858, 0.8063], ["O", 0.9287, 0.7747, 0.7645], ["Ga", 0.1366, 0.4868, 0.9443], ["Ti", 0.4998, 0.3106, 0.9393], ["O", 0.3126, 0.6722, 0.8585], ["O", 0.1748, 0.7964, 0.7515], ["Ti", 0.8458, 0.5202, 0.9351], ["Ga", 0.3449, 0.8541, 0.848], ["Ti", 0.3772, 0.027, 0.7888], ["O", 0.0043, 0.4794, 0.6537], ["O", 0.7357, 0.19, 0.7521], ["O", 0.1989, 0.3453, 0.6511], ["Ga", 0.5248, 0.3482, 0.6729], ["O", 0.0657, 0.0088, 0.6517], ["O", 0.9778, 0.4938, 0.96], ["Ga", 0.5319, 0.662, 0.7715], ["O", 0.9943, 0.6775, 0.9185], ["O", 0.613, 0.9582, 0.7108], ["Ga", 0.1659, 0.638, 0.6751], ["Ti", 0.0089, 0.6979, 0.7356], ["O", 0.8106, 0.9299, 0.8485], ["O", 0.1589, 0.1143, 0.8652], ["O", 0.2151, 0.9947, 0.6929], ["O", 0.1639, 0.8641, 0.9596], ["O", 0.058, 0.3764, 0.7558], ["O", 0.3375, 0.8267, 0.915], ["O", 0.5117, 0.8112, 0.7585], ["Ga", 0.0551, 0.852, 0.7948], ["O", 0.2565, 0.6331, 0.7565], ["O", 0.6105, 0.7785, 0.9598], ["O", 0.3745, 0.3519, 0.6965], ["O", 0.3683, 0.1974, 0.6521], ["Ti", 0.177, 0.266, 0.8853], ["O", 0.3736, 0.1644, 0.9622], ["Ga", 0.4489, 0.7794, 0.9402], ["O", 0.7528, 0.3792, 0.7181], ["Ti", 0.67, 0.9914, 0.7567], ["Ti", 0.701, 0.0083, 0.8361], ["O", 0.3937, 0.493, 0.7529], ["O", 0.3168, 0.6454, 0.6528], ["O", 0.1335, 0.33, 0.9602], ["Ti", 0.8835, 0.335, 0.8742], ["O", 0.926, 0.8702, 0.9002], ["O", 0.5193, 0.3182, 0.7479], ["O", 0.031, 0.1883, 0.9089], ["Ga", 0.5586, 0.1911, 0.8433], ["O", 0.1986, 0.4816, 0.6979], ["Ti", 0.1085, 0.5788, 0.7814], ["O", 0.0145, 0.5997, 0.7016], ["O", 0.6558, 0.5067, 0.9142], ["O", 0.2888, 0.4404, 0.8648], ["O", 0.081, 0.1766, 0.6985], ["O", 0.5262, 0.3125, 0.8637], ["O", 0.136, 0.5216, 0.9053], ["O", 0.7581, 0.8213, 0.6993], ["O", 0.8423, 0.7126, 0.6535], ["O", 0.3344, 0.2865, 0.9059], ["O", 0.4827, 0.1638, 0.9147], ["Ga", 0.3738, 0.9955, 0.6824], ["O", 0.3373, 0.8121, 0.7002], ["Ga", 0.3572, 0.8208, 0.7412], ["Ti", 0.8915, 0.3475, 0.7392], ["O", 0.4883, 0.4663, 0.9596], ["Ga", 0.9811, 0.9516, 0.8651], ["Ga", 0.3411, 0.977, 0.9394], ["O", 0.5215, 0.1776, 0.805], ["Ga", 0.8527, 0.4307, 0.6814], ["O", 0.394, 0.0399, 0.8591], ["Ga", 0.736, 0.7317, 0.8349], ["Ga", 0.1612, 0.7014, 0.9009], ["Ga", 0.2182, 0.1575, 0.6794], ["Ga", 0.4351, 0.6243, 0.876], ["O", 0.6574, 0.6463, 0.7462], ["O", 0.5093, 0.5073, 0.6501], ["O", 0.1408, 0.7825, 0.6539], ["O", 0.4894, 0.6675, 0.9141], ["Ti", 0.5846, 0.2185, 0.7327], ["O", 0.3444, 0.8729, 0.8078], ["O", 0.4562, 0.0188, 0.7512], ["O", 0.6341, 0.8128, 0.6514], ["O", 0.7305, 0.1939, 0.8523], ["O", 0.5058, 0.1755, 0.6965], ["O", 0.5891, 0.6255, 0.8622], ["Ti", 0.5267, 0.8383, 0.6827], ["Ga", 0.6383, 0.4943, 0.8736], ["Ga", 0.0373, 0.8792, 0.9309], ["O", 0.4903, 0.6581, 0.6946], ["O", 0.0045, 0.9977, 0.9584], ["Ga", 0.6165, 0.6309, 0.939], ["O", 0.9169, 0.3123, 0.7012], ["O", 0.4707, 0.9483, 0.9604], ["Ga", 0.3509, 0.4987, 0.6731], ["O", 0.4773, 0.9601, 0.6551], ["O", 0.9657, 0.8366, 0.8317], ["O", 0.2095, 0.0192, 0.791], ["O", 0.8251, 0.3901, 0.9057], ["O", 0.9602, 0.8013, 0.711], ["Ga", 0.9833, 0.6714, 0.8443], ["Ti", 0.3442, 0.1322, 0.8876], ["Ga", 0.2299, 0.4705, 0.7371], ["O", 0.0264, 0.3014, 0.8626], ["O", 0.8298, 0.1429, 0.9598], ["O", 0.8105, 0.9572, 0.7524], ["Ga", 0.9831, 0.1476, 0.9463]]}, "structure_after_r2scan": {"lattice_angstrom": [[9.567, 5.524, 0.0], [-9.567, 5.524, 0.0], [0.0, 0.0, 45.766]], "sites_fractional": [["Ga", 0.0037, 0.5002, 0.613], ["Ga", 0.1673, 0.83, 0.6136], ["Ga", 0.0086, 0.0047, 0.6137], ["Ga", 0.1729, 0.3382, 0.6114], ["Ga", 0.3355, 0.6683, 0.6125], ["Ga", 0.3384, 0.1726, 0.6125], ["Ga", 0.5045, 0.5041, 0.6103], ["Ga", 0.6673, 0.8358, 0.6119], ["Ga", 0.5013, 0.9992, 0.6152], ["Ga", 0.676, 0.3403, 0.6145], ["Ga", 0.8386, 0.6747, 0.6134], ["Ga", 0.8432, 0.1684, 0.6138], ["N", 0.1688, 0.6666, 0.5987], ["N", 0.3352, 0.0011, 0.6007], ["N", 0.1722, 0.1714, 0.5984], ["N", 0.3383, 0.5047, 0.5978], ["N", 0.5006, 0.8363, 0.5987], ["N", 0.5088, 0.3369, 0.5988], ["N", 0.6721, 0.6713, 0.5983], ["N", 0.8385, 1.0, 0.5995], ["N", 0.6717, 0.1686, 0.6018], ["N", 0.8394, 0.5065, 0.5999], ["N", 0.0056, 0.8366, 0.5989], ["N", 0.0048, 0.3364, 0.5982], ["Ga", 0.1667, 0.6666, 0.5564], ["Ga", 0.3335, 0.9997, 0.5572], ["Ga", 0.1671, 0.167, 0.5562], ["Ga", 0.3336, 0.5008, 0.5557], ["Ga", 0.4997, 0.8338, 0.5564], ["Ga", 0.5015, 0.3336, 0.5563], ["Ga", 0.668, 0.6677, 0.556], ["Ga", 0.8345, 0.0001, 0.5567], ["Ga", 0.6672, 0.1667, 0.5576], ["Ga", 0.8341, 0.5012, 0.5569], ["Ga", 0.0008, 0.8338, 0.5566], ["Ga", 0.0006, 0.3338, 0.5561], ["N", 0.0, 0.5, 0.5423], ["N", 0.1667, 0.8333, 0.5423], ["N", 0.0, 0.0, 0.5423], ["N", 0.1667, 0.3333, 0.5423], ["N", 0.3333, 0.6667, 0.5423], ["N", 0.3333, 0.1667, 0.5423], ["N", 0.5, 0.5, 0.5423], ["N", 0.6667, 0.8333, 0.5423], ["N", 0.5, 0.0, 0.5423], ["N", 0.6667, 0.3333, 0.5423], ["N", 0.8333, 0.6667, 0.5423], ["N", 0.8333, 0.1667, 0.5423], ["Ga", 0.0, 0.5, 0.4996], ["Ga", 0.1667, 0.8333, 0.4996], ["Ga", 0.0, 0.0, 0.4996], ["Ga", 0.1667, 0.3333, 0.4996], ["Ga", 0.3333, 0.6667, 0.4996], ["Ga", 0.3333, 0.1667, 0.4996], ["Ga", 0.5, 0.5, 0.4996], ["Ga", 0.6667, 0.8333, 0.4996], ["Ga", 0.5, 0.0, 0.4996], ["Ga", 0.6667, 0.3333, 0.4996], ["Ga", 0.8333, 0.6667, 0.4996], ["Ga", 0.8333, 0.1667, 0.4996], ["N", 0.1667, 0.6667, 0.4856], ["N", 0.3333, 1.0, 0.4856], ["N", 0.1667, 0.1667, 0.4856], ["N", 0.3333, 0.5, 0.4856], ["N", 0.5, 0.8333, 0.4856], ["N", 0.5, 0.3333, 0.4856], ["N", 0.6667, 0.6667, 0.4856], ["N", 0.8333, 1.0, 0.4856], ["N", 0.6667, 0.1667, 0.4856], ["N", 0.8333, 0.5, 0.4856], ["N", 0.0, 0.8333, 0.4856], ["N", 1.0, 0.3333, 0.4856], ["Ga", 0.1667, 0.6667, 0.4428], ["Ga", 0.3333, 1.0, 0.4428], ["Ga", 0.1667, 0.1667, 0.4428], ["Ga", 0.3333, 0.5, 0.4428], ["Ga", 0.5, 0.8333, 0.4428], ["Ga", 0.5, 0.3333, 0.4428], ["Ga", 0.6667, 0.6667, 0.4428], ["Ga", 0.8333, 1.0, 0.4428], ["Ga", 0.6667, 0.1667, 0.4428], ["Ga", 0.8333, 0.5, 0.4428], ["Ga", 0.0, 0.8333, 0.4428], ["Ga", 1.0, 0.3333, 0.4428], ["N", 0.0, 0.5, 0.4288], ["N", 0.1667, 0.8333, 0.4288], ["N", 0.0, 0.0, 0.4288], ["N", 0.1667, 0.3333, 0.4288], ["N", 0.3333, 0.6667, 0.4288], ["N", 0.3333, 0.1667, 0.4288], ["N", 0.5, 0.5, 0.4288], ["N", 0.6667, 0.8333, 0.4288], ["N", 0.5, 0.0, 0.4288], ["N", 0.6667, 0.3333, 0.4288], ["N", 0.8333, 0.6667, 0.4288], ["N", 0.8333, 0.1667, 0.4288], ["Ga", 0.0, 0.5, 0.3861], ["Ga", 0.1667, 0.8333, 0.3861], ["Ga", 0.0, 0.0, 0.3861], ["Ga", 0.1667, 0.3333, 0.3861], ["Ga", 0.3333, 0.6667, 0.3861], ["Ga", 0.3333, 0.1667, 0.3861], ["Ga", 0.5, 0.5, 0.3861], ["Ga", 0.6667, 0.8333, 0.3861], ["Ga", 0.5, 0.0, 0.3861], ["Ga", 0.6667, 0.3333, 0.3861], ["Ga", 0.8333, 0.6667, 0.3861], ["Ga", 0.8333, 0.1667, 0.3861], ["N", 0.1667, 0.6667, 0.3721], ["N", 0.3333, 1.0, 0.3721], ["N", 0.1667, 0.1667, 0.3721], ["N", 0.3333, 0.5, 0.3721], ["N", 0.5, 0.8333, 0.3721], ["N", 0.5, 0.3333, 0.3721], ["N", 0.6667, 0.6667, 0.3721], ["N", 0.8333, 1.0, 0.3721], ["N", 0.6667, 0.1667, 0.3721], ["N", 0.8333, 0.5, 0.3721], ["N", 0.0, 0.8333, 0.3721], ["N", 1.0, 0.3333, 0.3721], ["H", 0.3333, 1.0, 0.3498], ["H", 0.1667, 0.1667, 0.3498], ["H", 0.3333, 0.5, 0.3498], ["H", 0.5, 0.8333, 0.3498], ["H", 0.6667, 0.6667, 0.3498], ["H", 0.6667, 0.1667, 0.3498], ["H", 0.8333, 0.5, 0.3498], ["H", 0.0, 0.8333, 0.3498], ["H", 1.0, 0.3333, 0.3498], ["Ga", 0.992, 0.4975, 0.0012], ["Ga", 0.1627, 0.8341, 0.9992], ["Ga", 0.9964, 0.9947, 0.9991], ["Ga", 0.1615, 0.3331, 0.0007], ["Ga", 0.3265, 0.6626, 0.0016], ["Ga", 0.3329, 0.1641, 0.0015], ["Ga", 0.4944, 0.4945, 0.0004], ["Ga", 0.6597, 0.828, 0.9996], ["Ga", 0.4959, 0.9944, 0.0003], ["Ga", 0.6637, 0.3327, 0.9997], ["Ga", 0.8253, 0.6642, 0.9992], ["Ga", 0.8282, 0.1626, 0.9989], ["N", 0.1603, 0.666, 0.0139], ["N", 0.3304, 0.9966, 0.0146], ["N", 0.1637, 0.165, 0.013], ["N", 0.3293, 0.4965, 0.0143], ["N", 0.4951, 0.8286, 0.0147], ["N", 0.4984, 0.3317, 0.0149], ["N", 0.6607, 0.6625, 0.014], ["N", 0.829, 0.9942, 0.0134], ["N", 0.6624, 0.1647, 0.013], ["N", 0.8278, 0.4996, 0.0141], ["N", 0.994, 0.829, 0.0134], ["N", 0.9942, 0.3318, 0.0145], ["Ga", 0.1657, 0.6671, 0.0566], ["Ga", 0.3331, 0.9992, 0.0568], ["Ga", 0.1661, 0.1664, 0.0564], ["Ga", 0.3332, 0.4994, 0.0569], ["Ga", 0.4999, 0.833, 0.0569], ["Ga", 0.5004, 0.3335, 0.057], ["Ga", 0.6662, 0.6664, 0.0565], ["Ga", 0.8327, 0.9991, 0.0561], ["Ga", 0.6663, 0.1666, 0.0561], ["Ga", 0.8325, 0.5003, 0.0567], ["Ga", 0.9991, 0.8327, 0.0563], ["Ga", 0.9989, 0.333, 0.0568], ["N", 0.0, 0.5, 0.0707], ["N", 0.1667, 0.8333, 0.0707], ["N", 0.0, 0.0, 0.0707], ["N", 0.1667, 0.3333, 0.0707], ["N", 0.3333, 0.6667, 0.0707], ["N", 0.3333, 0.1667, 0.0707], ["N", 0.5, 0.5, 0.0707], ["N", 0.6667, 0.8333, 0.0707], ["N", 0.5, 0.0, 0.0707], ["N", 0.6667, 0.3333, 0.0707], ["N", 0.8333, 0.6667, 0.0707], ["N", 0.8333, 0.1667, 0.0707], ["Ga", 0.0, 0.5, 0.1135], ["Ga", 0.1667, 0.8333, 0.1135], ["Ga", 0.0, 0.0, 0.1135], ["Ga", 0.1667, 0.3333, 0.1135], ["Ga", 0.3333, 0.6667, 0.1135], ["Ga", 0.3333, 0.1667, 0.1135], ["Ga", 0.5, 0.5, 0.1135], ["Ga", 0.6667, 0.8333, 0.1135], ["Ga", 0.5, 0.0, 0.1135], ["Ga", 0.6667, 0.3333, 0.1135], ["Ga", 0.8333, 0.6667, 0.1135], ["Ga", 0.8333, 0.1667, 0.1135], ["N", 0.1667, 0.6667, 0.1275], ["N", 0.3333, 1.0, 0.1275], ["N", 0.1667, 0.1667, 0.1275], ["N", 0.3333, 0.5, 0.1275], ["N", 0.5, 0.8333, 0.1275], ["N", 0.5, 0.3333, 0.1275], ["N", 0.6667, 0.6667, 0.1275], ["N", 0.8333, 1.0, 0.1275], ["N", 0.6667, 0.1667, 0.1275], ["N", 0.8333, 0.5, 0.1275], ["N", 0.0, 0.8333, 0.1275], ["N", 1.0, 0.3333, 0.1275], ["Ga", 0.1667, 0.6667, 0.1702], ["Ga", 0.3333, 1.0, 0.1702], ["Ga", 0.1667, 0.1667, 0.1702], ["Ga", 0.3333, 0.5, 0.1702], ["Ga", 0.5, 0.8333, 0.1702], ["Ga", 0.5, 0.3333, 0.1702], ["Ga", 0.6667, 0.6667, 0.1702], ["Ga", 0.8333, 1.0, 0.1702], ["Ga", 0.6667, 0.1667, 0.1702], ["Ga", 0.8333, 0.5, 0.1702], ["Ga", 0.0, 0.8333, 0.1702], ["Ga", 1.0, 0.3333, 0.1702], ["N", 0.0, 0.5, 0.1842], ["N", 0.1667, 0.8333, 0.1842], ["N", 0.0, 0.0, 0.1842], ["N", 0.1667, 0.3333, 0.1842], ["N", 0.3333, 0.6667, 0.1842], ["N", 0.3333, 0.1667, 0.1842], ["N", 0.5, 0.5, 0.1842], ["N", 0.6667, 0.8333, 0.1842], ["N", 0.5, 0.0, 0.1842], ["N", 0.6667, 0.3333, 0.1842], ["N", 0.8333, 0.6667, 0.1842], ["N", 0.8333, 0.1667, 0.1842], ["Ga", 0.0, 0.5, 0.227], ["Ga", 0.1667, 0.8333, 0.227], ["Ga", 0.0, 0.0, 0.227], ["Ga", 0.1667, 0.3333, 0.227], ["Ga", 0.3333, 0.6667, 0.227], ["Ga", 0.3333, 0.1667, 0.227], ["Ga", 0.5, 0.5, 0.227], ["Ga", 0.6667, 0.8333, 0.227], ["Ga", 0.5, 0.0, 0.227], ["Ga", 0.6667, 0.3333, 0.227], ["Ga", 0.8333, 0.6667, 0.227], ["Ga", 0.8333, 0.1667, 0.227], ["N", 0.1667, 0.6667, 0.241], ["N", 0.3333, 1.0, 0.241], ["N", 0.1667, 0.1667, 0.241], ["N", 0.3333, 0.5, 0.241], ["N", 0.5, 0.8333, 0.241], ["N", 0.5, 0.3333, 0.241], ["N", 0.6667, 0.6667, 0.241], ["N", 0.8333, 1.0, 0.241], ["N", 0.6667, 0.1667, 0.241], ["N", 0.8333, 0.5, 0.241], ["N", 0.0, 0.8333, 0.241], ["N", 1.0, 0.3333, 0.241], ["H", 0.3333, 1.0, 0.2633], ["H", 0.1667, 0.1667, 0.2633], ["H", 0.3333, 0.5, 0.2633], ["H", 0.5, 0.8333, 0.2633], ["H", 0.6667, 0.6667, 0.2633], ["H", 0.6667, 0.1667, 0.2633], ["H", 0.8333, 0.5, 0.2633], ["H", 0.0, 0.8333, 0.2633], ["H", 1.0, 0.3333, 0.2633], ["O", 0.5514, 0.924, 0.8515], ["O", 0.8041, 0.6577, 0.9582], ["O", 0.6263, 0.7203, 0.8056], ["O", 0.9881, 0.5104, 0.8539], ["Ti", 0.1665, 0.5013, 0.8495], ["O", 0.1575, 0.4979, 0.811], ["Ti", 0.6789, 0.6896, 0.6745], ["Ga", 0.5167, 0.4724, 0.7285], ["O", 0.1603, 0.7858, 0.8651], ["O", 0.948, 0.5369, 0.7593], ["O", 0.2241, 0.001, 0.9112], ["O", 0.8984, 0.176, 0.6515], ["O", 0.6725, 0.3631, 0.959], ["O", 0.6421, 0.5278, 0.6964], ["Ti", 0.8207, 0.82, 0.7361], ["O", 0.2998, 0.6418, 0.9614], ["Ga", 0.0371, 0.8582, 0.673], ["Ti", 0.0325, 0.2825, 0.677], ["O", 0.6942, 0.3751, 0.6554], ["O", 0.6948, 0.031, 0.7977], ["O", 0.8003, 0.6107, 0.8491], ["O", 0.0669, 0.6957, 0.8057], ["O", 0.9361, 0.7881, 0.7644], ["Ga", 0.1396, 0.4944, 0.9441], ["Ti", 0.5063, 0.3183, 0.9395], ["O", 0.3237, 0.685, 0.8581], ["O", 0.1814, 0.8136, 0.7502], ["Ti", 0.8504, 0.5308, 0.9353], ["Ga", 0.355, 0.8672, 0.8482], ["Ti", 0.3859, 0.0429, 0.7891], ["O", 0.0039, 0.4848, 0.6538], ["O", 0.7401, 0.2029, 0.7526], ["O", 0.198, 0.3512, 0.6516], ["Ga", 0.5246, 0.3567, 0.673], ["O", 0.0652, 0.0136, 0.6519], ["O", 0.9807, 0.5009, 0.9599], ["Ga", 0.5371, 0.6731, 0.7717], ["O", 0.9999, 0.6898, 0.9189], ["O", 0.6218, 0.973, 0.7119], ["Ga", 0.1652, 0.6416, 0.6749], ["Ti", 0.0139, 0.7093, 0.7357], ["O", 0.8184, 0.9393, 0.8477], ["O", 0.1676, 0.1273, 0.8652], ["O", 0.2173, 0.0014, 0.6929], ["O", 0.1691, 0.8742, 0.9598], ["O", 0.0606, 0.3878, 0.7562], ["O", 0.3424, 0.8349, 0.9153], ["O", 0.5157, 0.8222, 0.7593], ["Ga", 0.0656, 0.8644, 0.7941], ["O", 0.2579, 0.6441, 0.7571], ["O", 0.6136, 0.7848, 0.9604], ["O", 0.3753, 0.3605, 0.6969], ["O", 0.3682, 0.2051, 0.6523], ["Ti", 0.1829, 0.2773, 0.8857], ["O", 0.3783, 0.1707, 0.9622], ["Ga", 0.4533, 0.7873, 0.9405], ["O", 0.7556, 0.3904, 0.7183], ["Ti", 0.674, 0.0029, 0.7563], ["Ti", 0.7133, 0.0248, 0.836], ["O", 0.3969, 0.5047, 0.7531], ["O", 0.3159, 0.6495, 0.6529], ["O", 0.1352, 0.3367, 0.9602], ["Ti", 0.8935, 0.3494, 0.8742], ["O", 0.9354, 0.8843, 0.8996], ["O", 0.5222, 0.3283, 0.7484], ["O", 0.033, 0.2007, 0.9087], ["Ga", 0.5674, 0.2043, 0.844], ["O", 0.1999, 0.4901, 0.6984], ["Ti", 0.1095, 0.5814, 0.7818], ["O", 0.018, 0.6074, 0.702], ["O", 0.6611, 0.5163, 0.9148], ["O", 0.2961, 0.4518, 0.8658], ["O", 0.0811, 0.1821, 0.6988], ["O", 0.5341, 0.3249, 0.8646], ["O", 0.1381, 0.5307, 0.9052], ["O", 0.7582, 0.831, 0.6994], ["O", 0.8425, 0.7159, 0.6536], ["O", 0.3388, 0.2962, 0.9064], ["O", 0.489, 0.1743, 0.9149], ["Ga", 0.3775, 0.003, 0.6831], ["O", 0.3474, 0.8249, 0.7008], ["Ga", 0.3615, 0.8324, 0.7419], ["Ti", 0.8945, 0.3601, 0.7392], ["O", 0.4925, 0.4729, 0.9598], ["Ga", 0.9899, 0.9631, 0.8644], ["Ga", 0.3462, 0.9862, 0.9396], ["O", 0.5294, 0.1925, 0.8058], ["Ga", 0.8532, 0.4383, 0.6814], ["O", 0.4023, 0.0526, 0.8597], ["Ga", 0.7398, 0.7424, 0.8353], ["Ga", 0.1658, 0.7119, 0.9012], ["Ga", 0.2174, 0.1628, 0.6794], ["Ga", 0.4423, 0.6346, 0.8764], ["O", 0.6622, 0.6575, 0.7463], ["O", 0.5097, 0.5148, 0.6505], ["O", 0.1427, 0.7875, 0.6541], ["O", 0.4939, 0.6759, 0.9146], ["Ti", 0.5876, 0.229, 0.7329], ["O", 0.3515, 0.8886, 0.8082], ["O", 0.4639, 0.0311, 0.7518], ["O", 0.637, 0.8194, 0.6516], ["O", 0.741, 0.2106, 0.8522], ["O", 0.5076, 0.1843, 0.6969], ["O", 0.5976, 0.6376, 0.8633], ["Ti", 0.5348, 0.8503, 0.6836], ["Ga", 0.6485, 0.5069, 0.8741], ["Ga", 0.0436, 0.8891, 0.9306], ["O", 0.4921, 0.6684, 0.6949], ["O", 0.0069, 0.0048, 0.9581], ["Ga", 0.6193, 0.6383, 0.9394], ["O", 0.9176, 0.32, 0.7013], ["O", 0.4747, 0.9552, 0.9607], ["Ga", 0.3514, 0.507, 0.6734], ["O", 0.4827, 0.9687, 0.6557], ["O", 0.9813, 0.8516, 0.8313], ["O", 0.2174, 0.0333, 0.7902], ["O", 0.8312, 0.4061, 0.905], ["O", 0.9591, 0.8062, 0.7105], ["Ga", 0.9933, 0.6857, 0.8439], ["Ti", 0.3497, 0.1436, 0.8877], ["Ga", 0.2329, 0.4813, 0.7375], ["O", 0.0353, 0.3143, 0.8622], ["O", 0.8323, 0.149, 0.9598], ["O", 0.8134, 0.9666, 0.7524], ["Ga", 0.9856, 0.1549, 0.9459]]}, "definitions": "The barrier for holes is the channel's valence edge less the insulator's, and that for electrons is the insulator's conduction edge less the channel's. By our own rule, the glass's valence edge passes over one filled level for every 20 anions, which in oxides usually puts it 0.2 to 0.7 eV under the highest, and with nitrogen can put it further. Its conduction edge passes over up to as many empty levels that are spread over fewer than ten atoms.", "run_times": ["r²SCAN and HSE06 on the channel's crystal (4 atoms): 11 s on 16 vCPUs (Intel Xeon).", "melt, quench and vibrations of the glass with PET-MAD, 6 runs (116 atoms): 2,229 to 3,043 s each on 4 vCPUs (AMD EPYC).", "r²SCAN relaxation of the glass in the DFT code, 6 runs (116 atoms): 221 to 448 s each on 16 vCPUs (AMD EPYC).", "levels of the glass in the DFT code, once with HSE06 and twice with dielectric-dependent PBE0, 6 runs (116 atoms): 527 to 951 s each on 16 vCPUs (AMD EPYC, Intel Xeon).", "melt and quench of the insulator on the channel with PET-MAD, 10 runs (293 atoms): 1,078 to 2,551 s each on 16 vCPUs (AMD EPYC, Intel Xeon).", "r²SCAN relaxation of the stack in the DFT code, 10 runs (383 atoms): 368 to 882 s each on 16 vCPUs (AMD EPYC, Intel Xeon)."]}